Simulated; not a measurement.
{"formula": "K3CdNi2F9", "space_group": "P-3m1", "property": "relaxed structure and formation energy", "method": {"name": "r²SCAN+U (U = 2.4 eV on Ni)", "program": "dft", "known_error": "On oxides and halides with a U in our tests, it missed measured formation enthalpies by 0.03 eV per atom and volumes by 1% on average. Its competing phases and elements may have used any of our builds. Put on one zero, their energies agreed within 0.13 meV per atom in nine of ten, but about one magnetic run in fifty ended in another state."}, "notes": ["A learned potential took the relaxation's first steps, and DFT finished it. No distortion of lower symmetry was looked for, except any that an order of spins or orbitals brings, so the crystal may be unstable against one.", "The hull is built from a list of measured and predicted phases of these elements, in the same method. Most of those were relaxed by a learned potential and then loosely by DFT, which in a few left the potential's cell as it was.", "The energies of the metals with a U, and of O₂, F₂ and Cl₂, each have a shift that is fitted to measured formation enthalpies.", "In our tests on fluorides of Cr and Co, the method favoured the metal's higher valence by about 0.2 eV per metal atom, which bears on the energy above the hull.", "A label such as K1 counts that element's sites, in the structure's order.", "The formation energy is relative to bcc K, hcp Cd, Ni's fitted energy and F₂'s fitted energy.", "Our list of phases has no other structure of this formula, so none was compared.", "In our tests on five chlorides and bromides, the gap in r²SCAN with a U was up to 1.5 eV too narrow. We have tested no fluoride, whose gap may be several eV too narrow.", "r²SCAN+U can choose the wrong magnetic order, or give one to a crystal that really has none."], "structure": {"cell": {"a": 5.828, "c": 7.197}, "sites": [["K", "1a", 0, 0, 0], ["K", "2d", "1/3", "2/3", 0.3237], ["Cd", "1b", 0, 0, 0.5], ["Ni", "2d", "1/3", "2/3", 0.8436], ["F", "3e", 0.5, 0, 0], ["F", "6i", 0.1742, 0.8258, 0.6811]], "relaxed_in": "r²SCAN+U (U = 2.4 eV on Ni)", "before_relaxation": {"source": "a calculated one from the Alexandria database", "space_group": "P-3m1", "cell": {"a": 5.915, "c": 7.296}, "sites": [["K", "1a", 0, 0, 0], ["K", "2d", "1/3", "2/3", 0.3245], ["Cd", "1b", 0, 0, 0.5], ["Ni", "2d", "1/3", "2/3", 0.8438], ["F", "3e", 0.5, 0, 0], ["F", "6i", 0.1746, 0.8254, 0.6813]]}}, "values": {"formation_energy_eV_per_atom": -2.678, "energy_above_hull_meV_per_atom": 11, "band_gap_eV": 5.01, "gap_is_direct": false, "least_direct_gap_eV": 5.04, "density_g_per_cm3": 4.06, "volume_Å3_per_atom": 14.12, "magnetic_order": "antiferromagnetic", "kind_of_order_is_decided_in_this_method": true, "net_moment_μB_per_formula_unit": 0.0, "dimensions_of_bonding": 3, "is_polar": false, "nearest_neighbours_Å": {"Ni–F": 1.99, "Cd–F": 2.19, "K–F": 2.87}, "neighbours": {"K1": "12 F (6 at 2.89 and 6 at 2.91 Å) [KF₁₂ cuboctahedron]", "K2": "12 F (3 at 2.87, 6 at 2.92 and 3 at 3.03 Å) [KF₁₂ cuboctahedron]", "Cd": "6 F at 2.19 Å [CdF₆ octahedron]", "Ni": "6 F (3 at 1.99 and 3 at 2.02 Å) [NiF₆ octahedron]", "F1": "2 Ni at 2.02 Å (180° apart) and 4 K (2 at 2.87 and 2 at 2.91 Å)", "F2": "1 Ni at 1.99 Å, 1 Cd at 2.19 Å (Ni–F–Cd 180°) and 4 K (1 at 2.89, 2 at 2.92 and 1 at 3.03 Å)"}, "shortest_distances_of_other_pairs_Å": {"K–Ni": 3.46, "K–Cd": 3.6}, "lowest_mixture_of_other_formulas": [{"formula": "KNiF3", "space_group": "Pm-3m", "share_of_atoms": 0.667, "formation_energy_eV_per_atom": -2.675, "structure_is_from": "the Materials Project"}, {"formula": "KCdF3", "space_group": "Pnma", "share_of_atoms": 0.333, "formation_energy_eV_per_atom": -2.719, "structure_is_from": "the Materials Project"}], "energy_above_that_mixture_meV_per_atom": 11}, "notes_on_the_results": {"notes": ["Through its 6 F, Cd shares corners with 6 Ni. Through its 6 F, Ni shares corners with 3 Cd and 3 Ni (Ni–F–Ni 180°). That count leaves out K.", "Occupations of the d shells' natural orbitals, out of 1 for each spin, with U = 2.4 eV on Ni: Ni, majority 1.00 × 3, 0.99 × 2 and minority 1.00 × 3, 0.10 × 2.", "The band gap is indirect, from M to Γ. The least direct gap lies at Γ."]}, "run_times": {"relaxation_and_ground_state": ["The learned potential PET-OMat, first guess at the structure, which DFT may not use (15 atoms): 12 s on 4 vCPUs (AMD EPYC).", "r²SCAN+U single point, 6 runs: from 11 s (15 atoms, 4×4×4 k-mesh, light settings) to 36 s (30 atoms, 32 k-points, spin-polarised, light settings) on 4 vCPUs (Intel Xeon), summing to 2.4 min.", "r²SCAN+U single point, 6 runs (spin-polarised): from 9 s (30 atoms, 32 k-points, light settings) to 33 s (15 atoms, 243 k-points) on 16 vCPUs, summing to 1.8 min.", "r²SCAN+U relaxation (15 atoms, 4×4×4 k-mesh, spin-polarised, 5 steps): 13 s on 16 vCPUs (Intel Xeon).", "r²SCAN+U single point with band energies, 2 runs (15 atoms, 243 k-points, spin-polarised): 19 s (bands at 14 k-points) and 28 s (bands at 39 k-points) on 16 vCPUs (Intel Xeon).", "Together these used 56 vCPU-minutes."]}}